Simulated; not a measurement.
{"formula": "FeSn2Te2F2", "space_group": "P-4m2", "property": "refractive index and optical absorption", "method": {"name": "r²SCAN by independent particles, moved to HSE06's gap, without excitons, local fields, phonons or spin–orbit coupling", "program": "dft", "known_error": "We have no test on magnets, and in our tests on 54 other crystals with direct gaps over 1.2 eV, it missed the refractive index measured below the gap by 3% on average."}, "notes": ["Spin–orbit coupling, which is left out, may change the gap and this spectrum.", "HSE06 can hold up moments and open a false gap in a compound that is really a metal, as many with one d electron or a mixed valence are.", "The onsets share the error of HSE06's gap. In our tests on 44 magnetic insulators of 3d metals, HSE06 missed the measured gap, mostly an edge of absorption, by 0.7 eV on average, and was usually too wide.", "The remaining notes are on the crystal's structure and ground state.", "r²SCAN can choose the wrong magnetic order, or give one to a crystal that really has none."], "caution": "Some of these results are doubtful; see the notes after them.", "structure": {"cell": {"a": 4.154, "c": 9.241}, "sites": [["Fe", "1a", 0, 0, 0], ["Sn", "2g", 0, 0.5, 0.346], ["Te", "2g", 0, 0.5, 0.8274], ["F", "1c", 0.5, 0.5, 0.5], ["F", "1d", 0, 0, 0.5]], "relaxed_in": "r²SCAN", "starting_structure": "a calculated one from the Open Quantum Materials Database"}, "values": {"refractive_index_at_long_wavelengths": 3.22, "electronic_permittivity": 10.4, "refractive_index_at_589_nm": 3.73, "refractive_index_at_589_nm_by_polarisation": {"across c": 3.97, "along c": 3.19}, "birefringence_at_long_wavelengths": 0.425, "birefringence_at_589_nm": 0.781, "abbe_number": null, "onset_of_direct_absorption_at_1_per_μm_eV": 1.41, "onset_above_band_gap_eV": 0.49, "onset_of_direct_absorption_at_10_per_μm_eV": 1.42, "direct_absorption_at_589_nm_per_μm": 4.0, "efficiency_of_an_ideal_solar_cell_0.5_μm_thick_by_direct_absorption_percent": 18.4}, "ground_state": {"method": "r²SCAN", "program": "dft", "energy_above_hull_meV_per_atom": 217, "magnetic_order": "antiferromagnetic"}, "notes_on_the_results": {"notes": ["Every transition is moved up by 0.89 eV, which makes the least direct gap 1.41 eV, as in HSE06. The band gap in HSE06 is 0.93 eV, and without phonons nothing is absorbed between the two.", "The transition across r²SCAN's least direct gap is weak: its Kane energy 2|p|²/m is 0.06 eV, as a mean over polarisations (0.07 across c and 0.05 along c). The first transition at that point whose mean Kane energy is 1 eV or more lies 1.62 eV higher. But absorption is strong just above that gap, so the transition across the least direct gap doesn't describe the edge.", "Up to 8 eV, the mean ε₂, smoothed by 0.1 eV, has peaks of 5.3 at 1.5 eV, 11 at 3.2 eV and 14 at 4.3 eV.", "Light of 589 nm lies above the direct gap, so the index there is the real part of a complex one, which we haven't tested and which can change fast with the wavelength. The mean index rises by 0.3737 from 656 to 486 nm, for an Abbe number of 7.3, which doesn't count, since the crystal absorbs at or near those wavelengths.", "Sunlight (AM1.5G) offers 51.9 mA/cm² above the band gap of 0.93 eV, of which a film 500 nm thick on a mirror, with no reflection at its front, absorbs 32.0 by direct transitions. With only the radiative loss of a perfect absorber with that gap, a film's efficiency would be 18.4%. With so indirect a gap a real film also absorbs with a phonon's help, as silicon does, and could be far more efficient. That is as uncertain as the absorption near the edge.", "The shift exceeds the gap that it corrects, so the strength of the absorption near the edge is uncertain. Where that absorption is strong, the index is uncertain too, even at long wavelengths. In a magnet one shift for all transitions is crude, and those within an ion's own shell, which colour many such crystals, are missing. If p, d or f levels of Te form a band edge, spin–orbit coupling mixes them, which can brighten a weak or forbidden transition, though not one that parity forbids.", "The remaining notes are on the crystal's structure and ground state.", "Without a U, the gap in r²SCAN of a compound with moments on an open d shell can be several times too narrow."]}, "run_times": {"this_property": ["HSE06 single point with band energies, 2 runs (14 atoms, 32 k-points, bands at 4 k-points, spin-polarised): 53 to 70 s each on 16 vCPUs (AMD EPYC).", "PBEsol+U single point, 2 runs (14 atoms, 9 k-points, spin-polarised): 8 s each on 4 vCPUs (AMD EPYC).", "PBEsol+U search for the lowest filling of the orbitals (14 atoms, 9 k-points, spin-polarised, light settings): 61 s on 4 vCPUs (AMD EPYC).", "r²SCAN single point with independent-particle optics (14 atoms, 147 k-points, 160 bands, k·p interpolation between the k-points, spin-polarised): 3.6 min on 4 vCPUs (AMD EPYC).", "r²SCAN single point with independent-particle optics (14 atoms, 147 k-points, 1 k-point for the optics, 31 empty bands, spin-polarised): 2.3 min on 4 vCPUs (AMD EPYC).", "Together these used 62 vCPU-minutes."]}}